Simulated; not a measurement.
{"material": "amorphous Ba₀.₉Ga₀.₁O₁.₀₅ on 4H-SiC", "family": "amorphous insulators on GaN and silicon carbide", "design": {"channel": "4H-SiC", "host": "Ba", "guest": "Ga", "share": 0.1, "nitrogen": 0}, "what": "one periodic stack of amorphous Ba₀.₉Ga₀.₁O₁.₀₅ and 4H-SiC(0001), with two interfaces", "formula": "Ba37Ga4C120H24O55Si120", "method": "Quenched from the melt with the learned potential PET-MAD, and partly relaxed in r²SCAN with the channel's inner planes held. The barriers use this stack's line-up, HSE06 edges for the channel, and dielectric-dependent PBE0 edges for the vibrating glass. The channel is two mirrored halves, whose backs are capped with hydrogen and face each other across a gap.", "check_against_measurements": {"summary": "Barriers for holes were compared with 18 photoemission values from three groups, mostly of simple oxides on GaN. A change of insulator within one group's values was 0.63 eV off, against 1.03 eV for predicting no change, but among the metal oxides alone it was hardly better than predicting no change. Barriers for electrons failed the same check (1.6 eV off, no better than no change), and oxynitrides, the interface's own dipole and the other properties are unchecked.", "properties": {"barrier for holes": {"bar": "missed, with an error in a change of 0.63 eV, where 0.5 was allowed and predicting no change gives 1.03", "least_change_taken_as_resolved": "0.65 eV"}}, "failed": {"barrier for electrons": "an error in a change of 1.63 eV, against a bar of 0.50 and 1.60 for predicting no change"}}, "known_limit": "Against 12 measured cases on GaN and SiC, ten of this method's conduction edges were within about 0.8 eV, as often high as low. MgO's was about 3 eV too low, and that of an oxide of Al and Ti 1.5 eV too high. So a change in the barrier for electrons between insulators was no better than predicting none.", "caveats": ["By our own rule, a cell is partly crystallised if its cations' strongest Bragg peak is over half a perfect crystal's. Glassy ones have 0.15 to 0.4 of it, and some lie between.", "The hybrid's gaps of these glasses can miss those of real films by about 2 eV either way. Silica's is 9.9 eV against a measured 8.9 (Afanas'ev and Stesmans, 2000), and MgO's barriers on GaN are 2.3 eV for holes and 0.1 for electrons, against a measured 1.2 and 2.8 (Supardan and colleagues, 2019)."], "quench_ps": 13.8, "partly_crystallised": false, "strongest_bragg_peak_of_the_cations": 0.212, "barriers_ev": {"electrons": 0.033, "holes": 0.767}, "r2scan_gap_at_one_k_point_ev": 1.391, "largest_force_left_ev_angstrom": 0.326, "structure_from_learned_potential": {"lattice_angstrom": [[9.228, 5.328, 0.0], [-9.228, 5.328, 0.0], [0.0, 0.0, 52.303]], "sites_fractional": [["Si", 0.0041, 0.5049, 0.5255], ["Si", 0.1723, 0.84, 0.5254], ["Si", 0.9993, 0.0013, 0.5268], ["Si", 0.169, 0.3447, 0.5254], ["Si", 0.335, 0.668, 0.5134], ["Si", 0.3331, 0.1704, 0.5249], ["Si", 0.5029, 0.502, 0.5243], ["Si", 0.6669, 0.8325, 0.5234], ["Si", 0.5027, 0.0081, 0.5243], ["Si", 0.6691, 0.3368, 0.5233], ["Si", 0.8365, 0.6683, 0.5239], ["Si", 0.8364, 0.1714, 0.5258], ["C", 0.1688, 0.6709, 0.5116], ["C", 0.3357, 0.0049, 0.5122], ["C", 0.1661, 0.1714, 0.5138], ["C", 0.3381, 0.502, 0.5109], ["C", 0.5022, 0.839, 0.5121], ["C", 0.5001, 0.3355, 0.512], ["C", 0.6685, 0.6676, 0.5116], ["C", 0.8334, 0.0015, 0.5131], ["C", 0.6694, 0.1692, 0.5119], ["C", 0.837, 0.5028, 0.5121], ["C", 0.0037, 0.8367, 0.513], ["C", 0.0012, 0.3377, 0.5125], ["Si", 0.1652, 0.6671, 0.475], ["Si", 0.3335, 0.0016, 0.4761], ["Si", 0.1658, 0.1669, 0.4769], ["Si", 0.3338, 0.4985, 0.4747], ["Si", 0.5017, 0.8359, 0.4748], ["Si", 0.4999, 0.3334, 0.476], ["Si", 0.6676, 0.6666, 0.4757], ["Si", 0.8343, 0.0006, 0.4765], ["Si", 0.6673, 0.1674, 0.476], ["Si", 0.8338, 0.5, 0.476], ["Si", 0.0009, 0.8347, 0.4765], ["Si", 0.9993, 0.3333, 0.4765], ["C", 0.1667, 0.5, 0.4639], ["C", 0.3333, 0.8333, 0.4639], ["C", 0.1667, 1.0, 0.4639], ["C", 0.3333, 0.3333, 0.4639], ["C", 0.5, 0.6667, 0.4639], ["C", 0.5, 0.1667, 0.4639], ["C", 0.6667, 0.5, 0.4639], ["C", 0.8333, 0.8333, 0.4639], ["C", 0.6667, 1.0, 0.4639], ["C", 0.8333, 0.3333, 0.4639], ["C", 0.0, 0.6667, 0.4639], ["C", 0.0, 0.1667, 0.4639], ["Si", 0.1667, 0.5, 0.4277], ["Si", 0.3333, 0.8333, 0.4277], ["Si", 0.1667, 1.0, 0.4277], ["Si", 0.3333, 0.3333, 0.4277], ["Si", 0.5, 0.6667, 0.4277], ["Si", 0.5, 0.1667, 0.4277], ["Si", 0.6667, 0.5, 0.4277], ["Si", 0.8333, 0.8333, 0.4277], ["Si", 0.6667, 1.0, 0.4277], ["Si", 0.8333, 0.3333, 0.4277], ["Si", 0.0, 0.6667, 0.4277], ["Si", 0.0, 0.1667, 0.4277], ["C", 0.1667, 0.6667, 0.4156], ["C", 0.3333, 0.0, 0.4156], ["C", 0.1667, 0.1667, 0.4156], ["C", 0.3333, 0.5, 0.4156], ["C", 0.5, 0.8333, 0.4156], ["C", 0.5, 0.3333, 0.4156], ["C", 0.6667, 0.6667, 0.4156], ["C", 0.8333, 0.0, 0.4156], ["C", 0.6667, 0.1667, 0.4156], ["C", 0.8333, 0.5, 0.4156], ["C", 0.0, 0.8333, 0.4156], ["C", 0.0, 0.3333, 0.4156], ["Si", 0.1667, 0.6667, 0.3795], ["Si", 0.3333, 0.0, 0.3795], ["Si", 0.1667, 0.1667, 0.3795], ["Si", 0.3333, 0.5, 0.3795], ["Si", 0.5, 0.8333, 0.3795], ["Si", 0.5, 0.3333, 0.3795], ["Si", 0.6667, 0.6667, 0.3795], ["Si", 0.8333, 0.0, 0.3795], ["Si", 0.6667, 0.1667, 0.3795], ["Si", 0.8333, 0.5, 0.3795], ["Si", 0.0, 0.8333, 0.3795], ["Si", 0.0, 0.3333, 0.3795], ["C", 1.0, 0.5, 0.3676], ["C", 0.1667, 0.8333, 0.3676], ["C", 0.0, 0.0, 0.3676], ["C", 0.1667, 0.3333, 0.3676], ["C", 0.3333, 0.6667, 0.3676], ["C", 0.3333, 0.1667, 0.3676], ["C", 0.5, 0.5, 0.3676], ["C", 0.6667, 0.8333, 0.3676], ["C", 0.5, 1.0, 0.3676], ["C", 0.6667, 0.3333, 0.3676], ["C", 0.8333, 0.6667, 0.3676], ["C", 0.8333, 0.1667, 0.3676], ["Si", 1.0, 0.5, 0.3314], ["Si", 0.1667, 0.8333, 0.3314], ["Si", 0.0, 0.0, 0.3314], ["Si", 0.1667, 0.3333, 0.3314], ["Si", 0.3333, 0.6667, 0.3314], ["Si", 0.3333, 0.1667, 0.3314], ["Si", 0.5, 0.5, 0.3314], ["Si", 0.6667, 0.8333, 0.3314], ["Si", 0.5, 1.0, 0.3314], ["Si", 0.6667, 0.3333, 0.3314], ["Si", 0.8333, 0.6667, 0.3314], ["Si", 0.8333, 0.1667, 0.3314], ["C", 0.1667, 0.6667, 0.3193], ["C", 0.3333, 0.0, 0.3193], ["C", 0.1667, 0.1667, 0.3193], ["C", 0.3333, 0.5, 0.3193], ["C", 0.5, 0.8333, 0.3193], ["C", 0.5, 0.3333, 0.3193], ["C", 0.6667, 0.6667, 0.3193], ["C", 0.8333, 0.0, 0.3193], ["C", 0.6667, 0.1667, 0.3193], ["C", 0.8333, 0.5, 0.3193], ["C", 0.0, 0.8333, 0.3193], ["C", 0.0, 0.3333, 0.3193], ["H", 0.1667, 0.6667, 0.2989], ["H", 0.3333, 0.0, 0.2989], ["H", 0.1667, 0.1667, 0.2989], ["H", 0.3333, 0.5, 0.2989], ["H", 0.5, 0.8333, 0.2989], ["H", 0.5, 0.3333, 0.2989], ["H", 0.6667, 0.6667, 0.2989], ["H", 0.8333, 0.0, 0.2989], ["H", 0.6667, 0.1667, 0.2989], ["H", 0.8333, 0.5, 0.2989], ["H", 0.0, 0.8333, 0.2989], ["H", 0.0, 0.3333, 0.2989], ["Si", 0.9832, 0.4852, 0.9989], ["Si", 0.1604, 0.8285, 0.997], ["Si", 0.0064, 0.0079, 0.9994], ["Si", 0.165, 0.3363, 0.9986], ["Si", 0.3329, 0.6702, 0.997], ["Si", 0.336, 0.1637, 0.9975], ["Si", 0.4979, 0.502, 0.9978], ["Si", 0.6673, 0.8338, 0.9976], ["Si", 0.5076, 0.0041, 0.9981], ["Si", 0.6667, 0.3366, 0.0096], ["Si", 0.8291, 0.6655, 0.9997], ["Si", 0.8358, 0.1681, 0.0105], ["C", 0.1581, 0.6593, 0.0095], ["C", 0.3342, 0.9966, 0.0102], ["C", 0.173, 0.1718, 0.0113], ["C", 0.3327, 0.5026, 0.0107], ["C", 0.502, 0.8359, 0.0106], ["C", 0.498, 0.3335, 0.0116], ["C", 0.6639, 0.6672, 0.0113], ["C", 0.8334, 0.9995, 0.0122], ["C", 0.6676, 0.1688, 0.0136], ["C", 0.8327, 0.5028, 0.0139], ["C", 0.9982, 0.8348, 0.011], ["C", 0.0012, 0.3344, 0.0138], ["Si", 0.1654, 0.6657, 0.0467], ["Si", 0.3322, 0.998, 0.0469], ["Si", 0.1686, 0.1675, 0.0474], ["Si", 0.3338, 0.5012, 0.0471], ["Si", 0.4992, 0.8326, 0.0471], ["Si", 0.4982, 0.3337, 0.0486], ["Si", 0.6653, 0.6671, 0.0474], ["Si", 0.8333, 0.9982, 0.0489], ["Si", 0.6655, 0.1658, 0.0502], ["Si", 0.8347, 0.5023, 0.0495], ["Si", 0.0005, 0.8341, 0.0474], ["Si", 0.0024, 0.3352, 0.0495], ["C", 0.1667, 0.5, 0.0601], ["C", 0.3333, 0.8333, 0.0601], ["C", 0.1667, 1.0, 0.0601], ["C", 0.3333, 0.3333, 0.0601], ["C", 0.5, 0.6667, 0.0601], ["C", 0.5, 0.1667, 0.0601], ["C", 0.6667, 0.5, 0.0601], ["C", 0.8333, 0.8333, 0.0601], ["C", 0.6667, 1.0, 0.0601], ["C", 0.8333, 0.3333, 0.0601], ["C", 0.0, 0.6667, 0.0601], ["C", 0.0, 0.1667, 0.0601], ["Si", 0.1667, 0.5, 0.0963], ["Si", 0.3333, 0.8333, 0.0963], ["Si", 0.1667, 1.0, 0.0963], ["Si", 0.3333, 0.3333, 0.0963], ["Si", 0.5, 0.6667, 0.0963], ["Si", 0.5, 0.1667, 0.0963], ["Si", 0.6667, 0.5, 0.0963], ["Si", 0.8333, 0.8333, 0.0963], ["Si", 0.6667, 1.0, 0.0963], ["Si", 0.8333, 0.3333, 0.0963], ["Si", 0.0, 0.6667, 0.0963], ["Si", 0.0, 0.1667, 0.0963], ["C", 0.1667, 0.6667, 0.1083], ["C", 0.3333, 0.0, 0.1083], ["C", 0.1667, 0.1667, 0.1083], ["C", 0.3333, 0.5, 0.1083], ["C", 0.5, 0.8333, 0.1083], ["C", 0.5, 0.3333, 0.1083], ["C", 0.6667, 0.6667, 0.1083], ["C", 0.8333, 0.0, 0.1083], ["C", 0.6667, 0.1667, 0.1083], ["C", 0.8333, 0.5, 0.1083], ["C", 0.0, 0.8333, 0.1083], ["C", 0.0, 0.3333, 0.1083], ["Si", 0.1667, 0.6667, 0.1444], ["Si", 0.3333, 0.0, 0.1444], ["Si", 0.1667, 0.1667, 0.1444], ["Si", 0.3333, 0.5, 0.1444], ["Si", 0.5, 0.8333, 0.1444], ["Si", 0.5, 0.3333, 0.1444], ["Si", 0.6667, 0.6667, 0.1444], ["Si", 0.8333, 0.0, 0.1444], ["Si", 0.6667, 0.1667, 0.1444], ["Si", 0.8333, 0.5, 0.1444], ["Si", 0.0, 0.8333, 0.1444], ["Si", 0.0, 0.3333, 0.1444], ["C", 1.0, 0.5, 0.1564], ["C", 0.1667, 0.8333, 0.1564], ["C", 0.0, 0.0, 0.1564], ["C", 0.1667, 0.3333, 0.1564], ["C", 0.3333, 0.6667, 0.1564], ["C", 0.3333, 0.1667, 0.1564], ["C", 0.5, 0.5, 0.1564], ["C", 0.6667, 0.8333, 0.1564], ["C", 0.5, 1.0, 0.1564], ["C", 0.6667, 0.3333, 0.1564], ["C", 0.8333, 0.6667, 0.1564], ["C", 0.8333, 0.1667, 0.1564], ["Si", 1.0, 0.5, 0.1926], ["Si", 0.1667, 0.8333, 0.1926], ["Si", 0.0, 0.0, 0.1926], ["Si", 0.1667, 0.3333, 0.1926], ["Si", 0.3333, 0.6667, 0.1926], ["Si", 0.3333, 0.1667, 0.1926], ["Si", 0.5, 0.5, 0.1926], ["Si", 0.6667, 0.8333, 0.1926], ["Si", 0.5, 1.0, 0.1926], ["Si", 0.6667, 0.3333, 0.1926], ["Si", 0.8333, 0.6667, 0.1926], ["Si", 0.8333, 0.1667, 0.1926], ["C", 0.1667, 0.6667, 0.2046], ["C", 0.3333, 0.0, 0.2046], ["C", 0.1667, 0.1667, 0.2046], ["C", 0.3333, 0.5, 0.2046], ["C", 0.5, 0.8333, 0.2046], ["C", 0.5, 0.3333, 0.2046], ["C", 0.6667, 0.6667, 0.2046], ["C", 0.8333, 0.0, 0.2046], ["C", 0.6667, 0.1667, 0.2046], ["C", 0.8333, 0.5, 0.2046], ["C", 0.0, 0.8333, 0.2046], ["C", 0.0, 0.3333, 0.2046], ["H", 0.1667, 0.6667, 0.2251], ["H", 0.3333, 0.0, 0.2251], ["H", 0.1667, 0.1667, 0.2251], ["H", 0.3333, 0.5, 0.2251], ["H", 0.5, 0.8333, 0.2251], ["H", 0.5, 0.3333, 0.2251], ["H", 0.6667, 0.6667, 0.2251], ["H", 0.8333, 0.0, 0.2251], ["H", 0.6667, 0.1667, 0.2251], ["H", 0.8333, 0.5, 0.2251], ["H", 0.0, 0.8333, 0.2251], ["H", 0.0, 0.3333, 0.2251], ["Ba", 0.1159, 0.5624, 0.9361], ["Ba", 0.0772, 0.73, 0.7549], ["O", 0.7102, 0.7109, 0.6026], ["O", 0.3828, 0.4676, 0.6617], ["O", 0.3414, 0.6852, 0.9663], ["Ba", 0.5371, 0.2263, 0.8693], ["Ga", 0.6657, 0.6602, 0.5697], ["Ba", 0.0488, 0.9987, 0.8076], ["O", 0.6905, 0.8505, 0.9671], ["O", 0.2413, 0.0844, 0.6914], ["O", 0.0152, 0.4544, 0.7605], ["O", 0.6964, 0.586, 0.911], ["O", 0.4631, 0.8613, 0.6122], ["O", 0.1869, 0.8366, 0.556], ["O", 0.5831, 0.2112, 0.7387], ["O", 0.6623, 0.3307, 0.5543], ["O", 0.2196, 0.9912, 0.7718], ["O", 0.9245, 0.2311, 0.6217], ["Ba", 0.1349, 0.1196, 0.7398], ["Ba", 0.6643, 0.96, 0.8366], ["O", 0.9835, 0.1597, 0.8413], ["Ba", 0.6646, 0.3945, 0.9473], ["Ba", 0.896, 0.2339, 0.792], ["O", 0.0197, 0.753, 0.8956], ["O", 0.0509, 0.4279, 0.6863], ["Ba", 0.1366, 0.2078, 0.5881], ["O", 0.2993, 0.1524, 0.8388], ["Ba", 0.9286, 0.2498, 0.8821], ["O", 0.5046, 0.0106, 0.556], ["O", 0.4825, 0.8348, 0.6785], ["O", 0.4717, 0.4645, 0.7982], ["O", 0.9779, 0.0901, 0.9124], ["Ba", 0.486, 0.3441, 0.6962], ["Ba", 0.2674, 0.3578, 0.8323], ["O", 0.7926, 0.9346, 0.7955], ["O", 0.1429, 0.244, 0.7873], ["O", 0.091, 0.705, 0.6346], ["Ba", 0.0215, 0.8804, 0.6642], ["Ba", 0.8494, 0.1266, 0.9499], ["O", 0.2659, 0.4939, 0.912], ["O", 0.7587, 0.6193, 0.6735], ["Ba", 0.3215, 0.6718, 0.6441], ["Ba", 0.8971, 0.4772, 0.6589], ["Ba", 0.1057, 0.2435, 0.6599], ["Ba", 0.7, 0.0624, 0.6535], ["Ba", 0.3599, 0.9709, 0.9365], ["Ga", 0.8531, 0.5866, 0.8981], ["Ba", 0.3246, 0.7169, 0.5727], ["Ba", 0.857, 0.3715, 0.5885], ["Ba", 0.5292, 0.9646, 0.7639], ["O", 0.3044, 0.7792, 0.7359], ["Ba", 0.5102, 0.6596, 0.9313], ["O", 0.8452, 0.4193, 0.9054], ["Ba", 0.0167, 0.8132, 0.5922], ["O", 0.3409, 0.1707, 0.5565], ["O", 0.0067, 0.0308, 0.9693], ["O", 0.1492, 0.825, 0.966], ["O", 0.8255, 0.0744, 0.7466], ["O", 0.5536, 0.2202, 0.6033], ["Ba", 0.9281, 0.836, 0.9379], ["Ga", 0.5036, 0.1769, 0.5704], ["Ba", 0.3757, 0.0431, 0.6338], ["O", 0.1907, 0.3874, 0.555], ["O", 0.1334, 0.3402, 0.9688], ["O", 0.6396, 0.8086, 0.5544], ["Ba", 0.1157, 0.0133, 0.8767], ["O", 0.8381, 0.1764, 0.5567], ["O", 0.1447, 0.0437, 0.6246], ["O", 0.4965, 0.4891, 0.9672], ["O", 0.5909, 0.7591, 0.7515], ["O", 0.891, 0.8221, 0.7477], ["O", 0.5579, 0.0459, 0.9686], ["O", 0.359, 0.1707, 0.967], ["Ba", 0.2975, 0.5843, 0.7071], ["O", 0.8757, 0.0121, 0.6774], ["Ba", 0.8509, 0.2926, 0.7239], ["Ba", 0.7185, 0.9816, 0.5913], ["O", 0.9197, 0.4254, 0.9704], ["O", 0.9935, 0.9967, 0.5578], ["O", 0.3422, 0.1273, 0.9023], ["Ba", 0.4161, 0.0018, 0.7058], ["Ba", 0.6217, 0.5414, 0.7604], ["Ba", 0.5916, 0.5051, 0.6358], ["O", 0.6611, 0.0935, 0.8752], ["O", 0.6059, 0.1033, 0.8081], ["O", 0.8248, 0.6638, 0.5551], ["O", 0.6149, 0.2308, 0.6687], ["Ba", 0.2864, 0.5093, 0.7703], ["O", 0.0224, 0.5304, 0.5558], ["Ga", 0.7813, 0.8965, 0.761], ["O", 0.8177, 0.6357, 0.9696], ["Ba", 0.6986, 0.7971, 0.7007], ["Ba", 0.2432, 0.2669, 0.9327], ["Ba", 0.4365, 0.198, 0.7928], ["O", 0.5032, 0.5097, 0.5556], ["O", 0.3712, 0.4189, 0.7339]]}, "structure_after_r2scan": {"lattice_angstrom": [[9.228, 5.328, 0.0], [-9.228, 5.328, 0.0], [0.0, 0.0, 52.303]], "sites_fractional": [["Si", 0.0036, 0.5041, 0.5253], ["Si", 0.1725, 0.8387, 0.5252], ["Si", 0.0006, 0.0013, 0.527], ["Si", 0.1638, 0.3373, 0.5259], ["Si", 0.3322, 0.6664, 0.5151], ["Si", 0.3332, 0.1685, 0.5233], ["Si", 0.4997, 0.5, 0.5241], ["Si", 0.666, 0.8328, 0.5236], ["Si", 0.5017, 0.0084, 0.524], ["Si", 0.6688, 0.3363, 0.5237], ["Si", 0.8344, 0.6671, 0.5236], ["Si", 0.8341, 0.1701, 0.5257], ["C", 0.1672, 0.6698, 0.5113], ["C", 0.3348, 0.0032, 0.5115], ["C", 0.1655, 0.1692, 0.5132], ["C", 0.3337, 0.4997, 0.5116], ["C", 0.5004, 0.8377, 0.5123], ["C", 0.5007, 0.3357, 0.5118], ["C", 0.6662, 0.6671, 0.5117], ["C", 0.8333, 0.0009, 0.5133], ["C", 0.6685, 0.1694, 0.5119], ["C", 0.8357, 0.5018, 0.5122], ["C", 0.0026, 0.8355, 0.5132], ["C", 0.9997, 0.3359, 0.5126], ["Si", 0.1654, 0.6669, 0.475], ["Si", 0.3334, 0.0008, 0.4759], ["Si", 0.1653, 0.1664, 0.4768], ["Si", 0.3329, 0.4983, 0.4751], ["Si", 0.501, 0.8355, 0.475], ["Si", 0.5006, 0.3339, 0.4759], ["Si", 0.6672, 0.6665, 0.4758], ["Si", 0.8343, 0.0003, 0.4767], ["Si", 0.6671, 0.1676, 0.4761], ["Si", 0.8336, 0.4995, 0.4762], ["Si", 0.001, 0.8347, 0.4767], ["Si", 0.9991, 0.333, 0.4766], ["C", 0.1667, 0.5, 0.4639], ["C", 0.3333, 0.8333, 0.4639], ["C", 0.1667, 1.0, 0.4639], ["C", 0.3333, 0.3333, 0.4639], ["C", 0.5, 0.6667, 0.4639], ["C", 0.5, 0.1667, 0.4639], ["C", 0.6667, 0.5, 0.4639], ["C", 0.8333, 0.8333, 0.4639], ["C", 0.6667, 1.0, 0.4639], ["C", 0.8333, 0.3333, 0.4639], ["C", 0.0, 0.6667, 0.4639], ["C", 0.0, 0.1667, 0.4639], ["Si", 0.1667, 0.5, 0.4277], ["Si", 0.3333, 0.8333, 0.4277], ["Si", 0.1667, 1.0, 0.4277], ["Si", 0.3333, 0.3333, 0.4277], ["Si", 0.5, 0.6667, 0.4277], ["Si", 0.5, 0.1667, 0.4277], ["Si", 0.6667, 0.5, 0.4277], ["Si", 0.8333, 0.8333, 0.4277], ["Si", 0.6667, 1.0, 0.4277], ["Si", 0.8333, 0.3333, 0.4277], ["Si", 0.0, 0.6667, 0.4277], ["Si", 0.0, 0.1667, 0.4277], ["C", 0.1667, 0.6667, 0.4156], ["C", 0.3333, 0.0, 0.4156], ["C", 0.1667, 0.1667, 0.4156], ["C", 0.3333, 0.5, 0.4156], ["C", 0.5, 0.8333, 0.4156], ["C", 0.5, 0.3333, 0.4156], ["C", 0.6667, 0.6667, 0.4156], ["C", 0.8333, 0.0, 0.4156], ["C", 0.6667, 0.1667, 0.4156], ["C", 0.8333, 0.5, 0.4156], ["C", 0.0, 0.8333, 0.4156], ["C", 0.0, 0.3333, 0.4156], ["Si", 0.1667, 0.6667, 0.3795], ["Si", 0.3333, 0.0, 0.3795], ["Si", 0.1667, 0.1667, 0.3795], ["Si", 0.3333, 0.5, 0.3795], ["Si", 0.5, 0.8333, 0.3795], ["Si", 0.5, 0.3333, 0.3795], ["Si", 0.6667, 0.6667, 0.3795], ["Si", 0.8333, 0.0, 0.3795], ["Si", 0.6667, 0.1667, 0.3795], ["Si", 0.8333, 0.5, 0.3795], ["Si", 0.0, 0.8333, 0.3795], ["Si", 0.0, 0.3333, 0.3795], ["C", 1.0, 0.5, 0.3676], ["C", 0.1667, 0.8333, 0.3676], ["C", 0.0, 0.0, 0.3676], ["C", 0.1667, 0.3333, 0.3676], ["C", 0.3333, 0.6667, 0.3676], ["C", 0.3333, 0.1667, 0.3676], ["C", 0.5, 0.5, 0.3676], ["C", 0.6667, 0.8333, 0.3676], ["C", 0.5, 1.0, 0.3676], ["C", 0.6667, 0.3333, 0.3676], ["C", 0.8333, 0.6667, 0.3676], ["C", 0.8333, 0.1667, 0.3676], ["Si", 1.0, 0.5, 0.3314], ["Si", 0.1667, 0.8333, 0.3314], ["Si", 0.0, 0.0, 0.3314], ["Si", 0.1667, 0.3333, 0.3314], ["Si", 0.3333, 0.6667, 0.3314], ["Si", 0.3333, 0.1667, 0.3314], ["Si", 0.5, 0.5, 0.3314], ["Si", 0.6667, 0.8333, 0.3314], ["Si", 0.5, 1.0, 0.3314], ["Si", 0.6667, 0.3333, 0.3314], ["Si", 0.8333, 0.6667, 0.3314], ["Si", 0.8333, 0.1667, 0.3314], ["C", 0.1667, 0.6667, 0.3193], ["C", 0.3333, 0.0, 0.3193], ["C", 0.1667, 0.1667, 0.3193], ["C", 0.3333, 0.5, 0.3193], ["C", 0.5, 0.8333, 0.3193], ["C", 0.5, 0.3333, 0.3193], ["C", 0.6667, 0.6667, 0.3193], ["C", 0.8333, 0.0, 0.3193], ["C", 0.6667, 0.1667, 0.3193], ["C", 0.8333, 0.5, 0.3193], ["C", 0.0, 0.8333, 0.3193], ["C", 0.0, 0.3333, 0.3193], ["H", 0.1667, 0.6667, 0.2989], ["H", 0.3333, 0.0, 0.2989], ["H", 0.1667, 0.1667, 0.2989], ["H", 0.3333, 0.5, 0.2989], ["H", 0.5, 0.8333, 0.2989], ["H", 0.5, 0.3333, 0.2989], ["H", 0.6667, 0.6667, 0.2989], ["H", 0.8333, 0.0, 0.2989], ["H", 0.6667, 0.1667, 0.2989], ["H", 0.8333, 0.5, 0.2989], ["H", 0.0, 0.8333, 0.2989], ["H", 0.0, 0.3333, 0.2989], ["Si", 0.9835, 0.4846, 0.9987], ["Si", 0.1599, 0.8265, 0.9973], ["Si", 0.0061, 0.005, 0.9993], ["Si", 0.165, 0.3342, 0.9983], ["Si", 0.333, 0.6689, 0.9969], ["Si", 0.3361, 0.1621, 0.9976], ["Si", 0.4975, 0.5005, 0.9979], ["Si", 0.6668, 0.8321, 0.9978], ["Si", 0.5081, 0.0034, 0.9986], ["Si", 0.6673, 0.3355, 0.0095], ["Si", 0.8278, 0.6633, 0.9996], ["Si", 0.8357, 0.1677, 0.0096], ["C", 0.1589, 0.6585, 0.0096], ["C", 0.3338, 0.9951, 0.0102], ["C", 0.1725, 0.1699, 0.0111], ["C", 0.3323, 0.5013, 0.0105], ["C", 0.5015, 0.8344, 0.0107], ["C", 0.4984, 0.3322, 0.0116], ["C", 0.6635, 0.6659, 0.0114], ["C", 0.8335, 0.9991, 0.012], ["C", 0.6676, 0.1678, 0.0141], ["C", 0.8328, 0.5016, 0.0138], ["C", 0.9976, 0.8327, 0.011], ["C", 0.0014, 0.3332, 0.0135], ["Si", 0.1653, 0.6651, 0.0466], ["Si", 0.3321, 0.9975, 0.0468], ["Si", 0.1686, 0.1671, 0.0472], ["Si", 0.3336, 0.5009, 0.0469], ["Si", 0.4989, 0.8321, 0.047], ["Si", 0.4984, 0.3336, 0.0486], ["Si", 0.6651, 0.6668, 0.0474], ["Si", 0.8335, 0.9985, 0.0487], ["Si", 0.6655, 0.1657, 0.0503], ["Si", 0.8346, 0.5021, 0.0494], ["Si", 0.0002, 0.8336, 0.0472], ["Si", 0.0022, 0.3347, 0.0492], ["C", 0.1667, 0.5, 0.0601], ["C", 0.3333, 0.8333, 0.0601], ["C", 0.1667, 1.0, 0.0601], ["C", 0.3333, 0.3333, 0.0601], ["C", 0.5, 0.6667, 0.0601], ["C", 0.5, 0.1667, 0.0601], ["C", 0.6667, 0.5, 0.0601], ["C", 0.8333, 0.8333, 0.0601], ["C", 0.6667, 1.0, 0.0601], ["C", 0.8333, 0.3333, 0.0601], ["C", 0.0, 0.6667, 0.0601], ["C", 0.0, 0.1667, 0.0601], ["Si", 0.1667, 0.5, 0.0963], ["Si", 0.3333, 0.8333, 0.0963], ["Si", 0.1667, 1.0, 0.0963], ["Si", 0.3333, 0.3333, 0.0963], ["Si", 0.5, 0.6667, 0.0963], ["Si", 0.5, 0.1667, 0.0963], ["Si", 0.6667, 0.5, 0.0963], ["Si", 0.8333, 0.8333, 0.0963], ["Si", 0.6667, 1.0, 0.0963], ["Si", 0.8333, 0.3333, 0.0963], ["Si", 0.0, 0.6667, 0.0963], ["Si", 0.0, 0.1667, 0.0963], ["C", 0.1667, 0.6667, 0.1083], ["C", 0.3333, 0.0, 0.1083], ["C", 0.1667, 0.1667, 0.1083], ["C", 0.3333, 0.5, 0.1083], ["C", 0.5, 0.8333, 0.1083], ["C", 0.5, 0.3333, 0.1083], ["C", 0.6667, 0.6667, 0.1083], ["C", 0.8333, 0.0, 0.1083], ["C", 0.6667, 0.1667, 0.1083], ["C", 0.8333, 0.5, 0.1083], ["C", 0.0, 0.8333, 0.1083], ["C", 0.0, 0.3333, 0.1083], ["Si", 0.1667, 0.6667, 0.1444], ["Si", 0.3333, 0.0, 0.1444], ["Si", 0.1667, 0.1667, 0.1444], ["Si", 0.3333, 0.5, 0.1444], ["Si", 0.5, 0.8333, 0.1444], ["Si", 0.5, 0.3333, 0.1444], ["Si", 0.6667, 0.6667, 0.1444], ["Si", 0.8333, 0.0, 0.1444], ["Si", 0.6667, 0.1667, 0.1444], ["Si", 0.8333, 0.5, 0.1444], ["Si", 0.0, 0.8333, 0.1444], ["Si", 0.0, 0.3333, 0.1444], ["C", 1.0, 0.5, 0.1564], ["C", 0.1667, 0.8333, 0.1564], ["C", 0.0, 0.0, 0.1564], ["C", 0.1667, 0.3333, 0.1564], ["C", 0.3333, 0.6667, 0.1564], ["C", 0.3333, 0.1667, 0.1564], ["C", 0.5, 0.5, 0.1564], ["C", 0.6667, 0.8333, 0.1564], ["C", 0.5, 1.0, 0.1564], ["C", 0.6667, 0.3333, 0.1564], ["C", 0.8333, 0.6667, 0.1564], ["C", 0.8333, 0.1667, 0.1564], ["Si", 1.0, 0.5, 0.1926], ["Si", 0.1667, 0.8333, 0.1926], ["Si", 0.0, 0.0, 0.1926], ["Si", 0.1667, 0.3333, 0.1926], ["Si", 0.3333, 0.6667, 0.1926], ["Si", 0.3333, 0.1667, 0.1926], ["Si", 0.5, 0.5, 0.1926], ["Si", 0.6667, 0.8333, 0.1926], ["Si", 0.5, 1.0, 0.1926], ["Si", 0.6667, 0.3333, 0.1926], ["Si", 0.8333, 0.6667, 0.1926], ["Si", 0.8333, 0.1667, 0.1926], ["C", 0.1667, 0.6667, 0.2046], ["C", 0.3333, 0.0, 0.2046], ["C", 0.1667, 0.1667, 0.2046], ["C", 0.3333, 0.5, 0.2046], ["C", 0.5, 0.8333, 0.2046], ["C", 0.5, 0.3333, 0.2046], ["C", 0.6667, 0.6667, 0.2046], ["C", 0.8333, 0.0, 0.2046], ["C", 0.6667, 0.1667, 0.2046], ["C", 0.8333, 0.5, 0.2046], ["C", 0.0, 0.8333, 0.2046], ["C", 0.0, 0.3333, 0.2046], ["H", 0.1667, 0.6667, 0.2251], ["H", 0.3333, 0.0, 0.2251], ["H", 0.1667, 0.1667, 0.2251], ["H", 0.3333, 0.5, 0.2251], ["H", 0.5, 0.8333, 0.2251], ["H", 0.5, 0.3333, 0.2251], ["H", 0.6667, 0.6667, 0.2251], ["H", 0.8333, 0.0, 0.2251], ["H", 0.6667, 0.1667, 0.2251], ["H", 0.8333, 0.5, 0.2251], ["H", 0.0, 0.8333, 0.2251], ["H", 0.0, 0.3333, 0.2251], ["Ba", 0.1214, 0.5498, 0.9361], ["Ba", 0.0453, 0.6622, 0.7564], ["O", 0.7033, 0.7053, 0.602], ["O", 0.3341, 0.405, 0.6515], ["O", 0.3411, 0.6843, 0.9661], ["Ba", 0.5232, 0.1662, 0.8697], ["Ga", 0.6601, 0.6577, 0.5691], ["Ba", 0.0284, 0.9328, 0.8089], ["O", 0.6896, 0.8481, 0.9673], ["O", 0.2084, 0.0228, 0.6881], ["O", 0.9878, 0.3867, 0.7618], ["O", 0.703, 0.5813, 0.9126], ["O", 0.4283, 0.8417, 0.6164], ["O", 0.1929, 0.8372, 0.5556], ["O", 0.5591, 0.1352, 0.744], ["O", 0.6636, 0.3309, 0.5551], ["O", 0.188, 0.9221, 0.7728], ["O", 0.874, 0.2018, 0.6252], ["Ba", 0.1025, 0.0489, 0.7399], ["Ba", 0.6537, 0.8934, 0.8387], ["O", 0.9573, 0.0929, 0.8419], ["Ba", 0.654, 0.3831, 0.9487], ["Ba", 0.8666, 0.1597, 0.7924], ["O", 0.0172, 0.7098, 0.8972], ["O", 0.0111, 0.3762, 0.687], ["Ba", 0.2107, 0.2168, 0.5884], ["O", 0.2797, 0.0926, 0.8392], ["Ba", 0.9027, 0.2021, 0.8807], ["O", 0.504, 0.0135, 0.5557], ["O", 0.4343, 0.7663, 0.6797], ["O", 0.4456, 0.3912, 0.7961], ["O", 0.9772, 0.075, 0.9123], ["Ba", 0.4314, 0.2959, 0.6887], ["Ba", 0.2497, 0.2954, 0.8309], ["O", 0.7701, 0.8591, 0.7954], ["O", 0.1161, 0.1754, 0.7873], ["O", 0.0285, 0.6288, 0.6311], ["Ba", 0.9805, 0.8184, 0.6621], ["Ba", 0.8503, 0.1164, 0.9502], ["O", 0.2775, 0.4877, 0.9125], ["O", 0.7003, 0.5495, 0.6729], ["Ba", 0.2673, 0.6183, 0.6432], ["Ba", 0.8386, 0.3984, 0.659], ["Ba", 0.0536, 0.1867, 0.6578], ["Ba", 0.643, 0.9827, 0.6514], ["Ba", 0.3616, 0.9551, 0.9381], ["Ga", 0.8411, 0.5537, 0.8985], ["Ba", 0.3564, 0.7439, 0.5738], ["Ba", 0.8676, 0.3711, 0.5886], ["Ba", 0.4998, 0.8858, 0.7655], ["O", 0.2729, 0.7163, 0.7369], ["Ba", 0.5187, 0.6606, 0.9315], ["O", 0.7973, 0.3692, 0.9003], ["Ba", 0.0107, 0.7821, 0.5908], ["O", 0.3441, 0.1678, 0.5545], ["O", 0.0071, 0.0231, 0.9689], ["O", 0.1475, 0.8195, 0.9663], ["O", 0.8044, 0.005, 0.7466], ["O", 0.4978, 0.2207, 0.6033], ["Ba", 0.9355, 0.8238, 0.938], ["Ga", 0.5034, 0.1759, 0.5702], ["Ba", 0.3486, 0.0253, 0.6354], ["O", 0.1759, 0.3599, 0.5562], ["O", 0.1345, 0.336, 0.9683], ["O", 0.6401, 0.8112, 0.5549], ["Ba", 0.103, 0.9753, 0.8777], ["O", 0.8308, 0.1725, 0.5565], ["O", 0.0959, 0.0017, 0.6228], ["O", 0.4946, 0.4852, 0.9672], ["O", 0.5655, 0.6905, 0.751], ["O", 0.864, 0.7532, 0.7451], ["O", 0.5626, 0.0481, 0.9693], ["O", 0.3615, 0.1676, 0.9671], ["Ba", 0.2597, 0.5316, 0.7071], ["O", 0.833, 0.9411, 0.6739], ["Ba", 0.8185, 0.2271, 0.726], ["Ba", 0.8012, 0.9949, 0.5906], ["O", 0.9207, 0.4258, 0.9701], ["O", 0.0004, 0.0005, 0.5582], ["O", 0.3304, 0.0981, 0.903], ["Ba", 0.3898, 0.9549, 0.7072], ["Ba", 0.5882, 0.4658, 0.7571], ["Ba", 0.5725, 0.483, 0.6304], ["O", 0.6398, 0.0245, 0.8777], ["O", 0.5845, 0.0295, 0.81], ["O", 0.819, 0.6611, 0.5548], ["O", 0.5629, 0.1571, 0.6703], ["Ba", 0.2545, 0.4334, 0.7691], ["O", 0.0231, 0.5302, 0.5556], ["Ga", 0.7572, 0.8244, 0.7609], ["O", 0.8137, 0.631, 0.9696], ["Ba", 0.6649, 0.7371, 0.7007], ["Ba", 0.2434, 0.2549, 0.9325], ["Ba", 0.4188, 0.1273, 0.7926], ["O", 0.4966, 0.5057, 0.5557], ["O", 0.3361, 0.3501, 0.731]]}, "definitions": "The barrier for holes is the channel's valence edge less the insulator's, and that for electrons is the insulator's conduction edge less the channel's. By our own rule, the glass's valence edge passes over one filled level for every 20 anions, which in oxides usually puts it 0.2 to 0.7 eV under the highest, and with nitrogen can put it further. Its conduction edge passes over up to as many empty levels that are spread over fewer than ten atoms.", "run_times": ["r²SCAN and HSE06 on the channel's crystal (8 atoms): 8 s on 16 vCPUs (Intel Xeon).", "melt, quench and vibrations of the glass with PET-MAD, 6 runs (92 atoms): 1,578 to 1,621 s each on 4 vCPUs (AMD EPYC).", "r²SCAN relaxation of the glass in the DFT code, 6 runs (92 atoms): 370 to 1,629 s each on 16 vCPUs (Intel Xeon).", "levels of the glass in the DFT code, once with HSE06 and twice with dielectric-dependent PBE0, 6 runs (92 atoms): 443 to 630 s each on 16 vCPUs (Intel Xeon).", "melt and quench of the insulator on the channel with PET-MAD, 10 runs (264 atoms): 776 to 1,797 s each on 16 vCPUs (AMD EPYC, Intel Xeon).", "r²SCAN relaxation of the stack in the DFT code, 10 runs (360 atoms): 329 to 662 s each on 16 vCPUs (Intel Xeon)."]}